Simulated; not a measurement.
{"film": "amorphous In–Zn oxide (In:Zn = 5:1)", "defect": "an oxygen vacancy", "method": "Plane-wave PAW DFT in VASP 6.6.1, with the potentials In_d, Ga_d_GW, Zn, O and H, at 450 eV, in a periodic amorphous cell of about 72 metal atoms, made self-consistent at the one k-point (¼, ¼, ¼). Each run begins with a rough one in PBEsol, which in a charged cell gives a BRMIX warning, as it starts from neutral atoms. Every run is a single point at a structure that r²SCAN relaxed in our DFT code, in a cell that a learned potential had quenched. A defect's structure is a minimum from a search about one site. It needn't be the lowest there, nor its charge the stable one. The cell has one defect for about 100 O, and a uniform background cancels any charge. Its O are matched to the perfect film's by the least movement, which also names any vacant site, and a distance from the defect is from the nearest of that site and its H. r²SCAN and LAK are meta-GGAs, and HSE06 is a screened hybrid. A shift is a core electron's binding energy, as XPS sees it, less its element's mean in the perfect cell. An initial-state shift has no hole, and is that of the depth of r²SCAN's 1s level, for the metals too. A shift with the hole comes from the cost in total energy of taking an electron from one atom's O 1s, In 3d, Ga 2p or Zn 2p shell and out of the cell, while the valence electrons relax, without spin, and the atoms and the other core electrons are held. That cost less the 1s level's depth is set against its mean over eight O, or two atoms of that metal, drawn at random from the perfect cell, and the difference is added to the initial-state shift. A defect's cell is aligned with the perfect one on the levels of the half of the atoms that lie furthest from the defect. The atoms described are any hydroxyl's O, the nearest metal to any H on metal and, where electrons are trapped, the nearby metal or pair of metals whose spheres gain most s electrons in r²SCAN. Beside an H, those must also match the metals that hold the electrons in our DFT code. If that leaves no O or no metal, the most changed one is added, which is that within 4 Å whose 1s level the defect moves most, up or down. In, Ga and Zn count as bonded to O within 2.65, 2.35 and 2.5 Å, and to H within 2.45, 2.2 and 2.25, and H to O within 1.3.", "film's_making": "The film is modelled by 7 cubic, periodic and stoichiometric cells of 174 atoms, with no surface and no hydrogen of their own. A learned potential cooled each from a melt, at 30 K/ps from 1,900 to 700 K, at no pressure. Most compositions were cooled more slowly, but those like this one then tend to crystallise. 1 more of this film's cells was dropped for beginning to crystallise. r²SCAN relaxed the cells to zero pressure, though a cube keeps a shear stress of about 1 GPa, and aged them: it put a vacancy (neutral, and +2) or a proton at each O, or a hydride beside each metal atom, relaxed, undid that and relaxed again, and kept any form that was over 0.04 eV lower with no O–O or metal–metal bond. A wider search can still find lower ones. A sputtered or ALD film isn't made so, and its structure may differ.", "known_errors": "An initial-state shift can have the wrong sign beside a defect: in our first 450 or so defects, r²SCAN's hole added 0.4 to 1.0 eV at a hydroxyl, and took 0.3 to 1.0 eV from a metal with trapped electrons, 0.2 ± 0.1 from a hydride's metal and 0.1 ± 0.2 from an O beside a vacancy. Beside a charged defect that was alone, with no free carriers, the shifts would be roughly 0.2 eV higher for each positive charge and lower for each negative one, which can be 100% of them, and that isn't added. The few drawn atoms leave the zero of the shifts with a hole unsure by about 0.04 eV, or 8% of a shift of 0.5 eV. In five defects' cells, a cutoff of 600 eV or four k-points moved r²SCAN's shifts by at most 0.01 eV, or 2% of their mean size. Between gases, such shifts were within about 5% of those of PySCF with all electrons, though each metal had only two or three gases. No larger cell was tried, and no second code has repeated a film.", "lab_check": "Against hydroxyls' measured O 1s shifts in eight crystalline hydroxides and oxyhydroxides, r²SCAN's were 14% (0.16 eV) off on average, mostly too small, which passes our bar of 25%. LAK's and HSE06's were 12% off. In amorphous InGaZnO₄, ZnGa₂O₄ and ZnAl₂O₄, seven separations of O 1s from a metal's line, less the same in that metal's own oxide, were 92% (0.23 eV) off in r²SCAN, which misses that bar, though the sources themselves scatter by 0.1 to 0.3 eV. The shifts of metal–metal bonds in GaSe and InSe had the right sign and were 33% too small, but are too few for a test. No shift at a vacancy or a hydride was checked.", "series": "XPS shifts: oxygen vacancies in amorphous In–Zn oxide (In:Zn = 5:1)", "cell": {"name": "cell 2, site 88", "atoms_with_no_defect": "In60 Zn12 O102", "side_Å": 13.31, "film's_density_g/cm³": 6.63}, "charge": "0", "metals_about_the_vacant_site_in_the_perfect_film": "InZn2", "atoms_within_4_Å_of_the_defect_or_described_below,_by_their_numbers_in_this_cell,_xyz_in_Å": "the vacant site: 0.00 0.00 0.00; In 48: 1.42 -0.06 0.85; Zn 64: -0.41 1.64 0.20; Zn 66: -1.56 -0.25 -2.07; O 76: -1.42 -2.00 -1.23; O 129: 0.91 -1.70 2.11; O 82: 2.67 -0.88 -0.63; O 75: -2.32 1.50 0.91; O 95: 0.27 -0.33 -3.11; O 128: -0.32 2.86 -1.35; O 133: -2.00 -1.95 1.73; In 16: -0.66 -1.13 3.27; O 123: -2.75 1.28 -1.89; O 79: -0.39 3.24 1.50; In 22: 2.42 -0.53 -2.60; In 55: -3.35 -0.36 1.55; In 18: -1.35 -3.45 0.33; O 101: 3.13 0.28 1.99; O 161: -2.00 0.47 3.36", "about_this_form": ["In r²SCAN this form's highest filled level lies 0.3 to 0.7 eV under the conduction edge. "], "atoms": [{"line": "O 1s of atom 82", "is": "the most changed O within 4 Å", "neighbours_(and_how_many_O_each_metal_has)": "In at 2.02 Å (5 O), In at 2.09 Å (5 O), In at 2.10 Å (3 O)", "from_the_defect_Å": 2.88, "in_the_perfect_film": "In at 1.99 Å (5 O), In at 2.07 Å (5 O), In at 2.11 Å (5 O)", "moved_from_there_Å": 0.34, "initial-state_shift_in_r²SCAN_eV": 0.01, "of_which_the_change_from_the_perfect_film_eV": 0.24, "shift_with_the_hole_eV": {"r²SCAN": 0.07, "LAK": 0.05, "HSE06": 0.05}}, {"line": "In 3d of atom 48", "is": "a metal with a share of the trapped electrons", "neighbours": "O at 2.09, 2.10 and 2.13 Å; nearest metal Zn at 2.59 Å", "from_the_defect_Å": 1.66, "in_the_perfect_film": "O at 2.04, 2.07, 2.07, 2.07 and 2.35 Å; nearest metal In at 3.17 Å", "moved_from_there_Å": 0.74, "s_electrons_gained_in_r²SCAN": 0.16, "initial-state_shift_in_r²SCAN_eV": -0.15, "of_which_the_change_from_the_perfect_film_eV": 0.37, "shift_with_the_hole_eV": {"r²SCAN": -0.58, "LAK": -0.65, "HSE06": -0.64}}], "other_atoms_within_4_Å": {"columns": "the atom (and its neighbours), its distance from the defect in Å, its initial-state shift in r²SCAN, and the change in that from the perfect film, in eV", "rows": ["Zn 64 (3 O, was 4 O) 1.71 0.72 0.83", "Zn 66 (4 O) 2.60 0.48 0.57", "O 76 (In2Zn) 2.75 -0.37 0.03", "O 129 (In3) 2.86 -0.28 -0.16", "O 75 (In3Zn) 2.90 0.14 0.13", "O 95 (In3Zn) 3.14 0.18 -0.09", "O 128 (InZn2) 3.18 -0.36 0.08", "O 133 (In4) 3.28 0.19 -0.18", "In 16 (5 O) 3.52 -0.31 -0.10", "O 123 (InZn3) 3.57 -0.17 0.11", "O 79 (In3Zn) 3.59 0.06 -0.11", "In 22 (5 O) 3.59 0.19 0.15", "In 55 (6 O) 3.71 0.25 -0.13", "In 18 (5 O) 3.72 0.36 -0.01", "O 101 (InZn2) 3.73 -0.39 0.15", "O 161 (In4) 3.94 -0.22 -0.17"]}, "initial-state_shifts_in_r²SCAN_of_the_cell's_101_O": {"mean_change_from_the_perfect_film_of_the_11_within_4_Å_eV": 0.0, "greatest_eV": {"here": 0.61, "at_the_same_sites_in_the_perfect_film": 0.62}, "number_over_+0.8_eV": {"here": 0, "at_the_same_sites_in_the_perfect_film": 0}}, "mean_seconds_for_one_hole_on_16_vCPUs,_with_the_last_two_starting_from_r²SCAN's_orbitals": {"the start in PBEsol": 254, "r²SCAN": 422, "LAK": 603, "HSE06": 2460}, "run_times": ["r²SCAN ground state, with core levels and field gradients, in VASP, 2 runs (173 to 174 atoms): 572 to 627 s each on 16 vCPUs (AMD EPYC, Intel Xeon).", "single points with a core hole in r²SCAN, then LAK, then HSE06, in VASP, 2 runs (173 atoms): 3,260 to 4,224 s each on 16 vCPUs (AMD EPYC, Intel Xeon).", "LAK ground state, with core levels and field gradients, in VASP (173 atoms): 847 s on 16 vCPUs (AMD EPYC).", "HSE06 ground state, with core levels and field gradients, in VASP (173 atoms): 2,934 s on 16 vCPUs (AMD EPYC)."]}